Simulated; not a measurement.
{"formula": "Zn5Se4S", "space_group": "P3m1", "property": "second-order optical susceptibility", "method": {"name": "r²SCAN perturbation theory to third order, for the electrons at low frequency with the ions held", "program": "The DFT code, with our own scripts for the figures over directions", "known_error": "In our tests on 17 crystals with gaps over 1.5 eV in r²SCAN, a main entry was typically 15% from the one measured with infrared light and at worst 3 times it, in NaNO₂, and small entries were far rougher."}, "notes": ["The response has local fields but no excitons, and keeps r²SCAN's own gap, which is about 1.9 eV on its k-mesh, though a mesh can miss the band edges.", "d is half of χ⁽²⁾, in Voigt's notation with x along a and z along c. Symmetry, and Kleinman's at low frequency, gives the entries that aren't listed, and all change sign in the inverted crystal.", "A powder's d is Kurtz and Perry's root mean square over orientations, which ignores phase matching. The largest d is a size, without its sign.", "Miller's ratio is the powder's d over the cube of the mean linear susceptibility.", "The remaining notes are on the crystal's structure and ground state.", "The gap in r²SCAN is typically 20 to 30% too narrow, by our tests."], "structure": {"cell": {"a": 3.962, "c": 32.532}, "sites": [["Zn", "1a", 0, 0, 0], ["Zn", "1a", 0, 0, 0.1954], ["Zn", "1a", 0, 0, 0.3905], ["Zn", "1a", 0, 0, 0.5936], ["Zn", "1a", 0, 0, 0.7967], ["Zn", "1b", "1/3", "2/3", 0.0934], ["Zn", "1b", "1/3", "2/3", 0.2888], ["Zn", "1b", "1/3", "2/3", 0.4921], ["Zn", "1b", "1/3", "2/3", 0.6952], ["Zn", "1b", "1/3", "2/3", 0.8982], ["Se", "1a", 0, 0, 0.1197], ["Se", "1a", 0, 0, 0.3151], ["Se", "1a", 0, 0, 0.5182], ["Se", "1a", 0, 0, 0.7213], ["Se", "1a", 0, 0, 0.9243], ["Se", "1b", "1/3", "2/3", 0.4166], ["Se", "1b", "1/3", "2/3", 0.6197], ["Se", "1b", "1/3", "2/3", 0.8228], ["S", "1b", "1/3", "2/3", 0.0215], ["S", "1b", "1/3", "2/3", 0.2169]], "relaxed_in": "r²SCAN", "starting_structure": "a calculated one from the Alexandria database"}, "values": {"powder_d_pm_per_V": 10.2, "largest_d_with_pump_and_harmonic_polarised_alike_pm_per_V": 21.6, "light_polarised_for_that_d": "along c", "d_pm_per_V": {"d33": -21.6, "d31": 8.08, "d22": -0.64}, "refractive_indices_for_light_polarised": {"across c": 2.466, "along c": 2.487}, "miller_ratio_pm_per_V": 0.076}, "ground_state": {"method": "r²SCAN", "program": "dft", "energy_above_hull_meV_per_atom": 12, "magnetic_order": "none"}, "run_times": {"this_property": ["r²SCAN DFPT Raman tensors and χ⁽²⁾ with their ground state (20 atoms, 36 k-points, 288-point k-mesh for the density and further k-points of its own for the field's response): 20 min on 16 vCPUs (Intel Xeon)."]}}